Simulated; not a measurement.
{"formula": "W2NiRu", "space_group": "P4/mmm", "property": "relaxed structure and formation energy", "method": {"name": "r²SCAN", "program": "our DFT code", "known_error": "On alloys and other crystals with few anions or none in our tests, it missed measured formation enthalpies by 0.05 eV per atom and volumes by 1.5% on average. Its competing phases and elements may have used any of our builds. Put on one zero, their energies agreed within 0.13 meV per atom in nine of ten, but about one magnetic run in fifty ended in another state."}, "notes": ["A learned potential took the relaxation's first steps, and DFT finished it. No distortion of lower symmetry was looked for, except any that an order of spins or orbitals brings, so the crystal may be unstable against one.", "The values with spin–orbit coupling rest on a further run, with no atom moved. All the others leave it out. In our tests on six compounds, our DFT code and VASP differed by 0.01 eV per atom on average in the coupling's effect on the formation energy.", "The hull is built from a list of measured and predicted phases of these elements, in the same method. Most of those were relaxed by a learned potential and then loosely by DFT, which in a few left the potential's cell as it was.", "In our tests the cohesive energies of 22 transition metals missed by 0.4 eV per atom on average, and a compound carries its elements' errors in proportion.", "The states at the Fermi level are averaged over about 0.1 eV.", "The formation energy is relative to bcc W, ferromagnetic fcc Ni and hcp Ru.", "Our list of phases has no other structure of this formula, so none was compared."], "values": {"formation_energy_eV_per_atom": 0.03, "energy_above_hull_meV_per_atom": 70, "cohesive_energy_eV_per_atom": 6.69, "band_gap_eV": 0.0, "states_at_fermi_level_per_eV_per_atom": 0.56, "unenhanced_sommerfeld_coefficient_mJ_per_K2_per_mol_of_atoms": 1.32, "density_g_per_cm3": 15.77, "volume_Å3_per_atom": 13.89, "magnetic_order": "none", "formation_energy_with_spin_orbit_eV_per_atom": 0.042, "band_gap_with_spin_orbit_eV": 0.0, "states_at_fermi_level_with_spin_orbit_per_eV_per_atom": 0.56, "dimensions_of_bonding": 3, "is_polar": false, "nearest_neighbours_Å": {"Ni–Ru": 2.7, "W–W": 2.7}, "neighbours": {"W": "4 W at 2.70 Å, 4 Ni at 2.70 Å and 4 Ru at 2.70 Å [cuboctahedron]", "Ni": "4 Ru at 2.70 Å and 8 W at 2.70 Å [cuboctahedron]", "Ru": "4 Ni at 2.70 Å and 8 W at 2.70 Å [cuboctahedron]"}, "shortest_distances_of_other_pairs_Å": {"Ni–Ni": 3.81, "Ru–Ru": 3.81}, "lowest_mixture_of_other_formulas": [{"formula": "WNi3", "space_group": "Pmmn", "share_of_atoms": 0.333, "formation_energy_eV_per_atom": -0.068, "structure_is_by_analogy": true}, {"formula": "WRu3", "space_group": "P6_3/mmc", "share_of_atoms": 0.333, "formation_energy_eV_per_atom": -0.051, "structure_is_from": "the Materials Project"}, {"formula": "W", "share_of_atoms": 0.333}], "energy_above_that_mixture_meV_per_atom": 70}, "structure": {"cell": {"a": 3.812, "c": 3.823}, "sites": [["W", "2e", 0, 0.5, 0.5], ["Ni", "1a", 0, 0, 0], ["Ru", "1c", 0.5, 0.5, 0]], "relaxed_in": "r²SCAN", "before_relaxation": {"source": "a calculated one from the Alexandria database", "space_group": "P4/mmm", "cell": {"a": 3.847, "c": 3.855}, "sites": [["W", "2e", 0, 0.5, 0.5], ["Ni", "1a", 0, 0, 0], ["Ru", "1c", 0.5, 0.5, 0]]}}, "notes_on_the_results": {"notes": ["No lower state came from starting with parallel or opposed spins."]}, "run_times": {"relaxation_and_ground_state": ["The learned potential PET-OMat, first guess at the structure, which DFT may not use (4 atoms): 10 s on 4 vCPUs (AMD EPYC).", "Our DFT code, r²SCAN single point, 11 runs: from 5 s (4 atoms, 588 k-points, light settings) to 21 s (8 atoms, 300 k-points, spin-polarised, light settings) on 4 vCPUs (Intel Xeon), summing to 2.1 min.", "Our DFT code, r²SCAN relaxation (4 atoms, 640 k-points, 5 steps): 10 s on 4 vCPUs (Intel Xeon).", "Our DFT code, r²SCAN relaxation (4 atoms, 3,718 k-points, 5 steps): 16 s on 16 vCPUs (Intel Xeon).", "Our DFT code, r²SCAN single point with band energies (4 atoms, 768 k-points, bands at 322 k-points): 19 s on 4 vCPUs (Intel Xeon).", "Our DFT code, r²SCAN single point with density of states (4 atoms, 2,662 k-points): 23 s on 4 vCPUs (Intel Xeon).", "Our DFT code, r²SCAN+SOC single point with density of states (4 atoms, 2,662 k-points): 33 s on 16 vCPUs (Intel Xeon).", "Together these used 26 vCPU-minutes."]}}